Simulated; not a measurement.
{"formula": "Sr2Zn4Sn3Ge", "space_group": "P-4m2", "property": "relaxed structure and formation energy", "method": {"name": "r²SCAN", "program": "dft", "known_error": "On alloys and other crystals with few anions or none in our tests, it missed measured formation enthalpies by 0.05 eV per atom and volumes by 1.5% on average. Its competing phases and elements may have used any of our builds. Put on one zero, their energies agreed within 0.13 meV per atom in nine of ten, but about one magnetic run in fifty ended in another state."}, "notes": ["A learned potential took the relaxation's first steps, and DFT finished it. No distortion of lower symmetry was looked for, except any that an order of spins or orbitals brings, so the crystal may be unstable against one.", "The values with spin–orbit coupling rest on a further run, with no atom moved. All the others leave it out.", "The hull is built from a list of measured and predicted phases of these elements, in the same method. Most of those were relaxed by a learned potential and then loosely by DFT, which in a few left the potential's cell as it was.", "The states at the Fermi level are averaged over about 0.1 eV.", "A label such as Zn1 counts that element's sites, in the structure's order.", "Our list of phases has no other structure of this formula, so none was compared.", "r²SCAN puts grey tin, the reference for Sn, about 0.1 eV per atom too far below white tin, the metal (against the real difference in Mehl et al., arXiv:2010.07168). So a metal's formation energy can be about 0.1 eV too high for each Sn atom, as our fit to measured intermetallics also finds, with a wide scatter. That changes its energy above the hull only where elemental Sn is a competing phase."], "values": {"formation_energy_eV_per_atom": -0.389, "energy_above_hull_meV_per_atom": 16, "cohesive_energy_eV_per_atom": 2.7, "band_gap_eV": 0.0, "states_at_fermi_level_per_eV_per_atom": 0.26, "unenhanced_sommerfeld_coefficient_mJ_per_K2_per_mol_of_atoms": 0.6, "density_g_per_cm3": 6.15, "volume_Å3_per_atom": 23.36, "magnetic_order": "none", "formation_energy_with_spin_orbit_eV_per_atom": -0.39, "band_gap_with_spin_orbit_eV": 0.0, "states_at_fermi_level_with_spin_orbit_per_eV_per_atom": 0.26, "dimensions_of_bonding": 3, "is_polar": false, "nearest_neighbours_Å": {"Zn–Sn": 2.63, "Zn–Ge": 2.71, "Sr–Sn": 3.49}, "neighbours": {"Sr": "6 Sn (4 at 3.49 and 2 at 3.59 Å), 8 Zn (4 at 3.49 and 4 at 3.63 Å) and 2 Ge at 3.59 Å", "Zn1 and Zn2": "4 Sn at 2.74 Å, 4 Zn at 3.23 Å and 4 Sr at 3.63 Å", "Zn3": "3 Sn (1 at 2.63 and 2 at 2.71 Å), 2 Ge at 2.71 Å and 4 Sr at 3.49 Å", "Sn1": "4 Zn at 2.71 Å, 4 Ge at 3.23 Å and 4 Sr at 3.59 Å [distorted cuboctahedron]", "Sn2": "5 Zn (1 at 2.63 and 4 at 2.74 Å) and 4 Sr at 3.49 Å", "Ge": "4 Zn at 2.71 Å, 4 Sn at 3.23 Å and 4 Sr at 3.59 Å [distorted cuboctahedron]"}, "lowest_mixture_of_other_formulas": [{"formula": "SrZn2Sn2", "space_group": "P2_1/m", "share_of_atoms": 0.75, "formation_energy_eV_per_atom": -0.401, "structure_is_from": "the Materials Project"}, {"formula": "SrZn2Ge2", "space_group": "I4/mmm", "share_of_atoms": 0.25, "formation_energy_eV_per_atom": -0.42, "structure_is_from": "the Materials Project"}], "energy_above_that_mixture_meV_per_atom": 16}, "structure": {"cell": {"a": 4.57, "c": 11.188}, "sites": [["Sr", "2g", 0, 0.5, 0.2523], ["Zn", "1a", 0, 0, 0], ["Zn", "1b", 0.5, 0.5, 0], ["Zn", "2g", 0, 0.5, 0.6296], ["Sn", "1c", 0.5, 0.5, 0.5], ["Sn", "2g", 0, 0.5, 0.8646], ["Ge", "1d", 0, 0, 0.5]], "relaxed_in": "r²SCAN", "before_relaxation": {"source": "a calculated one from the Alexandria database", "space_group": "P-4m2", "cell": {"a": 4.605, "c": 11.352}, "sites": [["Sr", "2g", 0, 0.5, 0.2496], ["Zn", "1a", 0, 0, 0], ["Zn", "1b", 0.5, 0.5, 0], ["Zn", "2g", 0, 0.5, 0.6314], ["Sn", "1c", 0.5, 0.5, 0.5], ["Sn", "2g", 0, 0.5, 0.8656], ["Ge", "1d", 0, 0, 0.5]]}}, "notes_on_the_results": {"notes": ["The formation energy is relative to fcc Sr (ferromagnetic in r²SCAN, unlike the real metal; the moments lower that metal by about 8 meV per Sr atom), hcp Zn, grey Sn and diamond Ge.", "No lower state came from starting with parallel spins.", "Its electrons could fill whole bands, but these overlap the next by at least 0.96 eV."]}, "run_times": {"relaxation_and_ground_state": ["The learned potential PET-MAD, first guess at the structure, which DFT may not use (10 atoms): 12 s on 4 vCPUs (AMD EPYC).", "r²SCAN single point, 5 runs (10 atoms): from 10 s (128 k-points, light settings) to 25 s (384 k-points) on 4 vCPUs (AMD EPYC), summing to 83 s.", "r²SCAN relaxation, 2 runs (10 atoms, 5 steps): 16 s (384 k-points) and 17 s (192 k-points) on 16 vCPUs (AMD EPYC).", "r²SCAN single point with band energies (10 atoms, 196 k-points, bands at 111 k-points): 13 s on 16 vCPUs (AMD EPYC).", "r²SCAN single point with density of states (10 atoms, 147 k-points, 1,176-point k-mesh for the density of states): 13 s on 16 vCPUs (AMD EPYC).", "r²SCAN+SOC single point with density of states (10 atoms, 147 k-points, 1,176-point k-mesh for the density of states): 52 s on 16 vCPUs (AMD EPYC).", "Together these used 36 vCPU-minutes."]}}